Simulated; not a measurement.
{"what": "Modifying a surface, as before an etch: added HCl, on bare β-Si₃N₄(10-10)", "coverage": "9 HCl molecules in the cell, which is 6.8 per nm², or 3/2 for each (1×1) cell of the unreconstructed face", "series": "The coverage changes, through 1, 2, 3, 4, 6 and 9 in the cell.", "method": "Plane-wave PAW DFT in our DFT code, with a smooth cutoff centred on 570 eV, a Γ-centred 2×2 mesh, a dipole correction, and Gaussian smearing of 0.02 eV, extrapolated to zero. Slabs and gases were relaxed in r²SCAN+rVV10. RPBE, rev-vdW-DF2 and HSE06 are single points on the r²SCAN+rVV10 structures and lattice, and of those only rev-vdW-DF2 has dispersion. The cell keeps the untreated lattice, so a modified layer can be strained. Energies have no zero-point, thermal or spin–orbit terms, and none is a barrier. Each slab's energy had a search for lower electronic states, spin-polarised ones included (a lighter one in HSE06). Each gas is the lowest of a few shapes, in each functional's own lowest spin, which needn't be the measured ground state.", "starting_surface": "H₁₂N₄₈Si₃₆, over 132.4 Å². The slab was cut from the bulk crystal, with six planes of Si. Its lowest layers are held at the bulk's places, and their cut bonds are capped with H. Its top was annealed with the learned potential PET-MAD-S 1.6, and r²SCAN+rVV10 then chose among several forms. This is the cleaved face, on which half of the threefold Si atoms have sunk towards a fourth N. It has states in the gap.", "search": "Basin hopping with short anneals, on the learned potentials PET-MAD-XS and PET-MAD-S (1.6), which have no spin, tried 18,615 structures, with the added atoms on the surface, in its bonds and beneath it. From the lowest, 200 more were tried on another learned potential. The lowest structures with other added elements were also tried here, first on a learned potential. The surface's own atoms could move, but none was added or lost. A structure didn't count if a molecule had come off (but for a hydride that hydrogen bonds hold), if two like added atoms had bonded, if one lay among the held atoms, or if it stood over 6 Å above the starting top. DFT calculated 20 of them and relaxed 15, with PET-MAD-S choosing the optimiser's steps. The lowest in this cell needn't be the real surface's form, nor one that it can reach.", "known_errors": "This surface's values haven't been checked against measurements. On elemental metals, r²SCAN+rVV10 overbound 14 measured adatoms by a mean 12% of their bonds (0.41 eV), and RPBE erred by 5%. Against nine measured enthalpies of reactions among main-group gases, the bare electronic energies were off by a mean 2% (0.16 eV) in r²SCAN+rVV10, 8% in RPBE, 5% in rev-vdW-DF2 and 2% in HSE06. Against four of tungsten's fluorides, which also lack spin–orbit coupling, r²SCAN+rVV10 overbound by a mean 7% (0.9 eV). Removal energies haven't been checked against measurements, and aren't etch rates. They can jump by several eV between coverages, with how well the hole heals. Of about 1,600 whose remaining atoms another calculation also reached, a fifth were over 10% lower with the rest in its lowest known form. RPBE's removal energies can be far below the others'. In one test each on Si, TiN and HfO₂, relaxing the slabs in RPBE at its own volume raised them by 1, 5 and 19% (up to 0.65 eV), which closed under a fifth of that difference. A second search, twice as hard and from another seed, ended over 0.05 eV a cell above or below the first in 3 of 78 plain overlayers, and in 33 of 76 rebuilt layers. Those 33 differed by a median 3% of the mean reaction energy (0.04 eV), and four by over 10%. On the same structures and one k-point, VASP differed from our DFT code by a mean 0.7% in both 173 reaction energies (0.01 eV) and 100 removal energies (0.03 eV). Lower structures can still have been missed. A rebuilt layer's shift of levels depends on the structure that its search ended in, which all the methods share. In 76 such layers a second search moved it by a mean 22% (0.24 eV) in r²SCAN+rVV10, and by up to 2 eV, with a change of sign. It moved 78 plain overlayers' shifts by a mean 4%, and seven of those by 0.05 to 0.5 eV.", "lowest_structure_in_r²SCAN+rVV10": "Back bonds broken in the cell: 6. Added atoms that lie beneath a neighbour, other than H on N, O or a halogen: 0. Atoms other than H, N, O, S and halogens that lie over 1.2 Å from the starting places that they best match: 1 Si (up to 4.1 Å; 1 lifted by over 1.5 Å, and at most 2.3). Still whole: 1 of the 9 HCl. New bonds among the surface's own atoms: 1 Si–N.", "reaction_energies_eV (negative is downhill)": [{"reaction": "HCl(g) → HCl(surface, split or whole)", "mean_from_the_starting_surface": {"r²SCAN+rVV10": -2.79, "RPBE": -2.15, "rev-vdW-DF2": -2.6, "HSE06": -2.57}, "methods_on_its_sign": "they agree", "mean_from_6_to_9_in_the_cell": {"r²SCAN+rVV10": -0.65, "RPBE": -0.11, "rev-vdW-DF2": -0.59, "HSE06": -0.35}}], "taking_off_an_atom": {"about": "The energy to take one atom of the surface into the gas, alone or with ligands from within 5 Å. PET-MAD-S ranked up to 12 unlike atoms that have enough within that reach, mostly with only their own and the nearest others, and DFT relaxed what the easiest of those left behind. That had no further search, so each value is an upper bound on its reaction's energy in this cell. A lone atom was taken from a modified site. Bonds and moves are net changes, since a like atom can drop into the hole. Only these products were tried.", "from_this_surface": [{"leaves_as": "SiCl₄(g)", "its_unpaired_electrons_in_r²SCAN+rVV10": 0, "energy_eV": {"r²SCAN+rVV10": 3.29, "RPBE": 1.26, "rev-vdW-DF2": 3.07, "HSE06": 2.31}, "methods_on_the_sign": "they agree", "bonds_cut": {"Si–N": 3, "Cl–H": 1, "Si–Cl": 2}, "net_bonds_gained_by_the_rest": {"Si–N": 2, "N–H": 1}, "its_ligands": "It had 1 of its 4 ligands, and took 3 from other atoms.", "atoms_tried": 7, "largest_move_of_the_rest_Å": 4.01}, {"leaves_as": "NH₃(g)", "its_unpaired_electrons_in_r²SCAN+rVV10": 0, "energy_eV": {"r²SCAN+rVV10": 5.68, "RPBE": 4.54, "rev-vdW-DF2": 5.25, "HSE06": 5.47}, "methods_on_the_sign": "they agree", "bonds_cut": {"Si–N": 3, "N–H": 3}, "net_bonds_gained_by_the_rest": {"Si–Cl": 1, "Si–N": 1}, "its_ligands": "It had none of its 3 ligands, and took 3 from other atoms.", "atoms_tried": 12, "largest_move_of_the_rest_Å": 2.46}]}, "the_modified_layer": {"about": "All in r²SCAN+rVV10, as means over each group. For the surface's own atoms, two numbers are the values before and after the modification. Bonds are judged by distance. A back bond joins two of the starting surface's atoms, other than H and terminal groups, and counts as broken once it's 25% longer or another atom has gone into it. ICOHP (more negative for a stronger covalent bond, and not a bond energy) and the bond order ICOBI come from our DFT code's own, still provisional projection, and compare only between bonds of the same elements. Bader's charges are left out where their basins are in doubt. Löwdin's depend on the projection, and show only trends.", "added_atoms": [{"atoms": "8 Cl, bonded to 1 Si", "height_over_those_Å": 1.6, "Bader_charge_e": -0.78, "Löwdin_charge_e": -0.23, "Cl–Si": {"length_Å": 2.058, "ICOHP_eV": -7.42, "ICOBI": 0.85}}, {"atoms": "1 Cl, bonded to 1 H", "height_over_those_Å": 0.1, "Bader_charge_e": -0.35, "Löwdin_charge_e": -0.19, "Cl–H": {"length_Å": 1.301, "ICOHP_eV": -7.63, "ICOBI": 0.86}}, {"atoms": "8 H, bonded to 1 N", "height_over_those_Å": 0.78, "Bader_charge_e": 0.42, "Löwdin_charge_e": 0.32, "H–N": {"length_Å": 1.013, "ICOHP_eV": -8.85, "ICOBI": 0.83}}, {"atoms": "1 H, bonded to 1 Cl", "height_over_those_Å": -0.1, "Bader_charge_e": 0.34, "Löwdin_charge_e": 0.25, "H–Cl": {"length_Å": 1.301, "ICOHP_eV": -7.63, "ICOBI": 0.86}}], "lowest_and_highest_added_atom_over_the_starting_top_Å": [-0.44, 3.08], "mean_distance_to_the_nearest_like_added_atom_Å": {"Cl": 3.19, "H": 2.46}, "the_surface's_atoms": [{"atoms": "8 N, bonded to 1 H of the added atoms", "rise_Å": -0.02, "Bader_charge_e": [-2.32, -2.02], "change_of_Löwdin_charge_e": 0.03, "back_bonds_an_atom": {"before": 2.4, "kept": 2.0, "broken": 0.4}, "kept_back_bonds": {"to": "Si", "length_Å": [1.663, 1.704], "ICOHP_eV": [-9.57, -8.49], "ICOBI": [1.002, 0.819]}}, {"atoms": "5 Si, bonded to 1 Cl of the added atoms", "rise_Å": 0.7, "Bader_charge_e": [3.12, 3.18], "change_of_Löwdin_charge_e": -0.11, "back_bonds_an_atom": {"before": 3.4, "kept": 3.0, "broken": 0.4}, "kept_back_bonds": {"to": "N", "length_Å": [1.661, 1.715], "ICOHP_eV": [-9.36, -8.2], "ICOBI": [0.978, 0.81]}}, {"atoms": "1 lifted Si, bonded to 3 Cl of the added atoms", "rise_Å": 2.32, "Bader_charge_e": [3.11, 3.06], "change_of_Löwdin_charge_e": -0.29, "back_bonds_an_atom": {"before": 4.0, "kept": 0.0, "broken": 4.0, "new": {"N": 1.0}}}], "broken_back_bonds_in_the_cell": 6, "held_by_hydrogen_bonds_alone": {"HCl": 1}}, "levels_eV": {"about": "The edges are the highest filled and lowest empty levels on the mesh, from the vacuum over the top face. The whole slab's are often states of its untreated back, so the upper half's take only levels with a third or more of their weight above about the starting slab's middle, and can jump by 1 eV or more as a level crosses that share. They are a thin slab's, which may be surface states, and aren't the bulk's ionisation energy or electron affinity.", "edges": {"r²SCAN+rVV10": {"before": {"whole_slab": [-5.14, -3.24], "upper_half": [-5.14, -3.24]}, "after": {"whole_slab": [-6.34, -1.64], "upper_half": [-6.34, -1.64]}}, "HSE06": {"before": {"whole_slab": [-5.7, -2.94], "upper_half": [-5.7, -2.94]}, "after": {"whole_slab": [-7.01, -1.52], "upper_half": [-7.01, -1.41]}}}, "rise_of_the_vacuum_level_over_the_held_atoms'_potential": {"r²SCAN+rVV10": -0.44, "RPBE": -0.35, "rev-vdW-DF2": -0.46, "HSE06": -0.44}}, "other_structures": {"others_that_r²SCAN+rVV10_relaxed_to_within_0.01_to_0.2_eV_a_cell": 5}, "structure": {"about": "Relaxed in r²SCAN+rVV10, in Cartesian Å, and without its 36 deepest atoms.", "cell": [[11.558, 0.0, 0.0], [-1.572, 11.451, 0.0], [0.0, 0.0, 26.0]], "added": ["Cl 2.79 2.16 11.46", "H 1.94 1.18 11.36", "Cl -0.80 7.70 11.09", "Cl 7.53 7.83 11.09", "Cl 9.14 5.04 10.93", "Cl 1.66 9.61 10.87", "Cl -1.12 11.01 10.86", "Cl 9.60 1.63 10.84", "Cl 3.31 6.99 10.83", "Cl 5.70 4.84 10.82", "H 4.63 10.90 9.29", "H 3.99 1.39 9.29", "H 2.04 3.12 9.27", "H 6.86 9.01 9.26", "H 9.42 3.69 9.24", "H -0.01 5.01 9.22", "H 7.78 4.62 9.04", "H 7.47 3.01 7.94"], "others": ["Si 9.13 6.96 10.14", "Si 1.39 9.30 8.84", "Si 5.68 5.37 8.82", "Si 10.05 1.61 8.82", "Si 3.51 7.30 8.81", "Si -0.88 11.14 8.80", "N 9.20 7.16 8.44", "N 5.14 6.97 8.41", "N 0.13 1.24 8.39", "N 9.69 3.20 8.39", "N 7.30 5.20 8.36", "N 2.97 8.87 8.35", "N 0.74 10.81 8.35", "N 4.77 10.97 8.29", "N 1.94 3.36 8.29", "N 4.14 1.44 8.29", "N -0.18 5.32 8.28", "N 6.97 9.08 8.26", "N 0.33 8.10 8.18", "N 6.80 2.27 8.14", "N 9.64 9.95 8.14", "N 9.04 0.42 8.10", "N 4.63 4.23 8.09", "N 2.48 6.14 8.08", "Si 10.22 8.38 7.71", "Si 7.37 0.73 7.68", "Si 5.18 2.63 7.67", "Si 0.86 6.51 7.66", "Si 2.99 4.54 7.65", "Si 8.00 10.28 7.65", "Si 8.27 6.15 7.32", "Si 6.04 8.00 7.32", "Si 1.04 2.28 7.32", "Si 3.87 9.92 7.30", "Si 3.24 0.39 7.30", "Si 10.49 4.24 7.29", "N 7.13 7.03 6.36", "N 9.34 5.16 6.36", "N 2.72 10.82 6.36", "N 2.09 1.28 6.35", "N 4.92 8.90 6.35", "N -0.07 3.19 6.34", "N 10.05 8.22 5.98", "N 7.25 0.58 5.94", "N 0.70 6.34 5.94", "N 5.05 2.50 5.94", "N 2.86 4.40 5.94", "N 7.88 10.14 5.93", "Si 6.14 1.52 5.00", "Si 6.75 11.06 5.00", "Si 3.95 3.42 5.00", "Si 8.94 9.15 5.00", "Si -0.43 7.24 5.00", "Si 1.76 5.33 5.00", "Si 2.61 10.73 4.63", "Si 4.80 8.82 4.63", "Si 2.00 1.19 4.63", "Si 6.99 6.91 4.63", "Si 9.18 5.00 4.63", "Si -0.19 3.10 4.63"]}, "beyond_DFT": {"method": "The RPA is exact exchange and the random-phase approximation's correlation on PBEsol's orbitals, in our DFT code, as single points without spin on the r²SCAN+rVV10 structures, and rSE adds renormalised single excitations. The slabs have one shifted k-point, or 2×2 where that needed a large correction, and 10 Å or more of vacuum, and the response a cutoff of 200 eV, with our DFT code's own corrections for the mesh and that cutoff. A 2×2 mesh moved three such energies by at most 2%, and six with large corrections by 1 to 22% (about 0.02 eV at most). 400 eV moved three on Si(100) by about 1%. These values haven't been checked against measurements.", "k_mesh": "1×1", "reaction": "HCl(g) → HCl(surface, split or whole)", "mean_from_the_starting_surface_eV": {"RPA": -2.62, "RPA+rSE": -2.61}}, "run_times": ["r²SCAN+rVV10 relaxation of the starting surface in our DFT code, with other functionals' single points (96 atoms): 328 s on 16 vCPUs (AMD EPYC).", "r²SCAN+rVV10 relaxations of a gas in our DFT code, with other functionals' single points, 3 runs (2 to 5 atoms): 56 to 291 s each on 8 vCPUs (AMD EPYC).", "relaxations with the treatment undone, on the learned potential PET-MAD-S (1.6): 25 s on 16 vCPUs (AMD EPYC 9755).", "HSE06 single points in our DFT code, from r²SCAN+rVV10's states (96 atoms): 635 s on 32 vCPUs (Intel Xeon).", "basin hopping on the learned potentials PET-MAD-XS and PET-MAD-S (1.6), 2 runs (114 atoms): 2,722 to 3,077 s each on 16 vCPUs (AMD EPYC).", "random changes to structures, with no calculation: 7 s on 4 vCPUs (Intel Xeon).", "relaxations with a learned potential, and not DFT, 3 runs (114 atoms): 2 to 26 s each on one shared H100.", "r²SCAN+rVV10 relaxations of a coverage's candidates in our DFT code, with other functionals' single points (114 atoms): 1,348 s on 16 vCPUs (AMD EPYC).", "r²SCAN+rVV10 relaxations of the surfaces that products leave behind, in our DFT code, with other functionals' single points (109 atoms): 1,018 s on 16 vCPUs (Intel Xeon 6975P-C).", "HSE06 single points in our DFT code, from r²SCAN+rVV10's states (114 atoms): 64 s on one H100.", "the RPA on PBEsol's orbitals, in our DFT code, 3 runs (2 to 114 atoms): 12 to 51 s each on one H100."]}